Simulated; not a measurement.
{"formula": "MgSO4", "space_group": "Cmcm", "property": "surface energy and band edges", "of": {"face": "(1 1 0)", "termination": "half a plane of Mg, with O at 0.99 Å beneath it as cut"}, "method": {"name": "r²SCAN on a slab, with HSE06 for the band edges that are marked so", "program": "dft", "known_error": "In our tests on ten faces, ionisation energies were on average 0.4 eV off in HSE06 and 0.8 in r²SCAN, and up to 1.1 and 1.7 too low (MgO), and seven faces' affinities 0.3 and 0.4 eV off on average, and up to 0.9 and 1.2; the surface energy is untested."}, "notes": ["The band edges are the crystal's own, and leave out the face's states in the gap.", "The cut leaves half of one plane on each side, and a face that ends in a whole plane can have very different values.", "The cut breaks 19.6 Mg–O (2.01 to 2.14 Å) bonds per nm², for the two new faces together.", "The slab is bare and stoichiometric. A learned potential (PET-OMat) chose its cut and starting positions, from which r²SCAN relaxed it, with its middle held. A reconstruction may have been missed.", "The remaining notes are on the crystal's structure and ground state.", "The gap in r²SCAN is typically 20 to 30% too narrow, by our tests."], "caution": "Some of these results are doubtful; see the notes after them.", "structure": {"cell": {"a": 5.184, "b": 7.899, "c": 6.464}, "sites": [["Mg", "4a", 0, 0, 0], ["S", "4c", 0, 0.351, 0.25], ["O", "8f", 0, 0.2493, 0.0621], ["O", "8g", 0.2346, 0.4622, 0.25]], "relaxed_in": "r²SCAN", "starting_structure": "a measured one from the Crystallography Open Database", "slab": {"atoms": 60, "thickness_A": 21.7, "surface_cell": {"a": 4.72, "b": 6.46, "gamma": 90.0}}}, "values": {"surface_energy_J_per_m2": 0.95, "ionisation_energy_eV": 7.55, "electron_affinity_eV": 0.96, "ionisation_energy_hse06_eV": 8.46, "electron_affinity_hse06_eV": 0.67, "gap_at_face_eV": 6.05, "filled_surface_states_above_valence_top_eV": 0.4, "empty_surface_states_below_conduction_bottom_eV": 0.14, "tensile_surface_stress_averaged_over_directions_N_per_m": -1.7, "outer_atoms_move_out_from_slab_middle_A": {"Mg": -1.1}}, "ground_state": {"method": "r²SCAN", "program": "dft", "energy_above_hull_meV_per_atom": 0, "magnetic_order": "none"}, "notes_on_the_results": {"notes": ["Relaxing moves Mg atoms by up to 1.1 Å, so the values are of a face that has rearranged, and may no longer end as it was cut.", "The lowest of the face's empty states lies only 1.11 eV under the vacuum level, and so may reach well outside the face.", "The gap is wider than any in our tests, so the band edges may be off by more than in those.", "Another cut of this face gives 0.95 J/m²."]}, "run_times": {"this_property": ["The learned potential PET-OMat, first guess at the structure, which DFT may not use (12 atoms): 14 s on 4 vCPUs (AMD EPYC).", "The learned potential PET-OMat, screening and relaxations of candidate slabs, 3 runs (at most 128 atoms): from 82 s (1 face) to 9.8 min (13 faces) on 16 vCPUs (AMD EPYC), summing to 14 min.", "r²SCAN relaxation in a fixed cell, 8 runs (cell with vacuum): from 14 s (36 atoms, 12 k-points, 6 steps) to 55 s (120 atoms, 4 k-points, 7 steps) on 16 vCPUs (AMD EPYC), summing to 4.2 min.", "r²SCAN single point, 10 runs (cell with vacuum): from 10 s (48 atoms, 6 k-points) to 49 s (120 atoms, 9 k-points) on 16 vCPUs (AMD EPYC), summing to 3.6 min.", "r²SCAN single point, 5 runs: from 10 s (12 atoms, 100 k-points) to 23 s (36 atoms, 6 k-points, cell with vacuum) on 4 vCPUs (AMD EPYC), summing to 78 s.", "r²SCAN single point with band energies, 4 runs (cell with vacuum): from 46 s (72 atoms, 10 k-points, bands at 22 k-points) to 89 s (120 atoms, 9 k-points, bands at 17 k-points) on 16 vCPUs (AMD EPYC), summing to 4.2 min.", "r²SCAN single point with band energies, 2 runs (12 atoms, bands at 1 k-point): 6 s (48 k-points) and 7 s (64 k-points) on 4 vCPUs (AMD EPYC).", "HSE06 single point with band energies (12 atoms, 48 k-points, bands at 1 k-point): 9 s on 16 vCPUs (AMD EPYC).", "HSE06 single point, 4 runs (cell with vacuum): from 3.2 min (36 atoms, 6 k-points) to 64 min (72 atoms, 4 k-points) on 16 vCPUs (AMD EPYC), summing to 82 min.", "Together these used 29 vCPU-hours.", "These runs were for 4 cuts of its faces together."]}}